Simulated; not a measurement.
{"series": "Mo adatoms on Cu(100), with a solute in a quarter of its top layer", "what_changes": "the solute", "about": "These values are gathered from the members' own records, and the series may have further members that aren't given here. A pair of members is compared in the methods that have both. The methods disagree on it if two put it in opposite orders, each by more than any stated margin, and it's otherwise too close to tell if one is within that margin. Signs are counted likewise. A percentage is null where the mean size is within the margin. Agreement between methods doesn't show that they're right.", "quantities": [{"quantity": "barrier for hopping, in the easiest direction, in eV", "methods_and_checks": [{"for": ["none"], "about": "Plane-wave PAW in the DFT code. Sites and paths were searched on a learned potential that was corrected to each member's first method, and were converged in every semilocal one, while any hybrid's values are single points. A barrier for hopping is the highest saddle on the lowest route that was found from the adatom's lowest site to a copy of it, less that site's energy. On flat faces, mostly of metals, r²SCAN+rVV10's barriers have a median error of 26% against 87 measurements, which misses our mark of 20%."}, {"for": ["Mg", "Al", "Si", "Cr", "Co", "Ni", "Zn", "Ga", "Ge", "Zr", "Mo", "Pd", "Ag", "Ir", "Pt", "Au"], "about": "Plane-wave PAW in the DFT code. Sites and paths were searched on a learned potential that was corrected to each member's first method, and were converged in every semilocal one, while any hybrid's values are single points. A barrier for hopping is the highest saddle on the lowest route that was found from the adatom's lowest site to a copy of it, less that site's energy. On flat faces, mostly of metals, r²SCAN+rVV10's barriers have a median error of 26% against 87 measurements, which misses our mark of 20%. No strained, capped, alloyed or partly covered metal was among them."}], "members": [{"member": "none", "r²SCAN+rVV10": 0.429, "PBEsol": 0.58, "RPBE": 0.447}, {"member": "Mg", "note": "Its own record lists a doubt, and the adatom is only metastable on the surface. A rearranged structure has an adsorption energy of -3.04 eV in r²SCAN+rVV10.", "r²SCAN+rVV10": 0.522, "PBEsol": 0.679, "RPBE": 0.472}, {"member": "Al", "r²SCAN+rVV10": 0.496, "PBEsol": 0.664, "RPBE": 0.477}, {"member": "Si", "note": "Its own record lists a doubt, and the adatom is only metastable on the surface. A rearranged structure has an adsorption energy of -3.72 eV in r²SCAN+rVV10.", "r²SCAN+rVV10": 0.759, "PBEsol": 1.053, "RPBE": 0.969}, {"member": "Cr", "note": "Its own record lists a doubt.", "PBEsol": 1.546, "r²SCAN+rVV10": 0.498, "RPBE": 1.003}, {"member": "Co", "note": "Its own record lists a doubt.", "PBEsol": 1.68, "r²SCAN+rVV10": 0.493, "RPBE": 1.066}, {"member": "Ni", "note": "Its own record lists a doubt.", "r²SCAN+rVV10": 0.712, "PBEsol": 1.037, "RPBE": 0.777}, {"member": "Zn", "r²SCAN+rVV10": 0.476, "PBEsol": 0.645, "RPBE": 0.495}, {"member": "Ga", "note": "Its own record lists a doubt, and the adatom is only metastable on the surface. A rearranged structure has an adsorption energy of -3.62 eV in r²SCAN+rVV10.", "r²SCAN+rVV10": 0.469, "PBEsol": 0.63, "RPBE": 0.471}, {"member": "Ge", "note": "Its own record lists a doubt, and the adatom is only metastable on the surface. A rearranged structure has an adsorption energy of -4.06 eV in r²SCAN+rVV10.", "r²SCAN+rVV10": 0.478, "PBEsol": 0.63, "RPBE": 0.547}, {"member": "Zr", "note": "Its own record lists a doubt, and the adatom is only metastable on the surface.", "r²SCAN+rVV10": 0.333, "PBEsol": 0.294, "RPBE": 0.225}, {"member": "Mo", "note": "Its own record lists a doubt.", "PBEsol": 1.038, "r²SCAN+rVV10": 1.097, "RPBE": 1.099}, {"member": "Pd", "r²SCAN+rVV10": 0.451, "PBEsol": 0.628, "RPBE": 0.465}, {"member": "Ag", "note": "Its own record lists a doubt, and the adatom is only metastable on the surface. A rearranged structure has an adsorption energy of -3.14 eV in r²SCAN+rVV10.", "r²SCAN+rVV10": 0.401, "PBEsol": 0.544, "RPBE": 0.413}, {"member": "Ir", "note": "Its own record lists a doubt, and the adatom is only metastable on the surface. A rearranged structure has an adsorption energy of -5.10 eV in r²SCAN+rVV10.", "r²SCAN+rVV10": 0.927, "PBEsol": 0.949, "RPBE": 0.969}, {"member": "Pt", "note": "Its own record lists a doubt.", "r²SCAN+rVV10": 0.519, "PBEsol": 0.707, "RPBE": 0.629}, {"member": "Au", "note": "Its own record lists a doubt, and the adatom is only metastable on the surface. A rearranged structure has an adsorption energy of -3.22 eV in r²SCAN+rVV10.", "r²SCAN+rVV10": 0.413, "PBEsol": 0.542, "RPBE": 0.453}], "agreement": {"margin": 0.02, "all methods": {"on_each_member's_sign": {"agree": 17, "disagree": 0}, "on_each_pair's_order": {"agree": 91, "disagree": 17, "too_close_to_tell": 28}}, "PBEsol against r²SCAN+rVV10": {"on_each_member's_sign": {"agree": 17, "disagree": 0}, "on_each_pair's_order": {"agree": 101, "disagree": 14, "too_close_to_tell": 21}, "mean_difference": 0.257, "mean_absolute_difference_as_percent_of_the_mean_size": 48.2, "mean_absolute_difference_in_changes_between_members_as_percent_of_their_mean_size": 148.9}, "RPBE against r²SCAN+rVV10": {"on_each_member's_sign": {"agree": 17, "disagree": 0}, "on_each_pair's_order": {"agree": 99, "disagree": 12, "too_close_to_tell": 25}, "mean_difference": 0.0885, "mean_absolute_difference_as_percent_of_the_mean_size": 19.6, "mean_absolute_difference_in_changes_between_members_as_percent_of_their_mean_size": 85.3}}}, {"quantity": "barrier for exchange with a surface atom, in eV", "methods_and_checks": [{"for": ["none"], "about": "Plane-wave PAW in the DFT code. Sites and paths were searched on a learned potential that was corrected to each member's first method, and were converged in every semilocal one, while any hybrid's values are single points. In an exchange the adatom takes a surface atom's place, and that atom becomes the adatom. On flat faces, mostly of metals, r²SCAN+rVV10's barriers have a median error of 26% against 87 measurements, which misses our mark of 20%."}, {"for": ["Mg", "Si", "Co", "Zn", "Ga", "Ge", "Zr", "Sb"], "about": "Plane-wave PAW in the DFT code. Sites and paths were searched on a learned potential that was corrected to each member's first method, and were converged in every semilocal one, while any hybrid's values are single points. In an exchange the adatom takes a surface atom's place, and that atom becomes the adatom. On flat faces, mostly of metals, r²SCAN+rVV10's barriers have a median error of 26% against 87 measurements, which misses our mark of 20%. No strained, capped, alloyed or partly covered metal was among them."}], "members": [{"member": "none", "r²SCAN+rVV10": 0.941, "PBEsol": 0.758, "RPBE": 0.703}, {"member": "Mg", "note": "Its own record lists a doubt, and the adatom is only metastable on the surface. A rearranged structure has an adsorption energy of -3.04 eV in r²SCAN+rVV10.", "r²SCAN+rVV10": 0.736, "PBEsol": 0.701, "RPBE": 0.726}, {"member": "Si", "note": "Its own record lists a doubt, and the adatom is only metastable on the surface. A rearranged structure has an adsorption energy of -3.72 eV in r²SCAN+rVV10.", "r²SCAN+rVV10": 0.332, "PBEsol": 0.121, "RPBE": 0.046}, {"member": "Co", "note": "Its own record lists a doubt.", "PBEsol": 0.502, "r²SCAN+rVV10": 0.902, "RPBE": 0.446}, {"member": "Zn", "r²SCAN+rVV10": 0.742, "PBEsol": 0.578, "RPBE": 0.528}, {"member": "Ga", "note": "Its own record lists a doubt, and the adatom is only metastable on the surface. A rearranged structure has an adsorption energy of -3.62 eV in r²SCAN+rVV10.", "r²SCAN+rVV10": 0.609, "PBEsol": 0.471, "RPBE": 0.435}, {"member": "Ge", "note": "Its own record lists a doubt, and the adatom is only metastable on the surface. A rearranged structure has an adsorption energy of -4.06 eV in r²SCAN+rVV10.", "r²SCAN+rVV10": 0.447, "PBEsol": 0.274, "RPBE": 0.264}, {"member": "Zr", "note": "Its own record lists a doubt, and the adatom is only metastable on the surface.", "r²SCAN+rVV10": 0.0, "PBEsol": 0.003, "RPBE": 0.007}, {"member": "Sb", "note": "Its own record lists a doubt, and the adatom is only metastable on the surface. A rearranged structure has an adsorption energy of -4.39 eV in r²SCAN+rVV10.", "r²SCAN+rVV10": 0.0, "PBEsol": 0.001, "RPBE": 0.015}], "agreement": {"margin": 0.02, "all methods": {"on_each_member's_sign": {"agree": 7, "disagree": 0, "too_close_to_tell": 2}, "on_each_pair's_order": {"agree": 30, "disagree": 3, "too_close_to_tell": 3}}, "PBEsol against r²SCAN+rVV10": {"on_each_member's_sign": {"agree": 7, "disagree": 0, "too_close_to_tell": 2}, "on_each_pair's_order": {"agree": 32, "disagree": 2, "too_close_to_tell": 2}, "mean_difference": -0.144, "mean_absolute_difference_as_percent_of_the_mean_size": 27.8, "mean_absolute_difference_in_changes_between_members_as_percent_of_their_mean_size": 34.0}, "RPBE against r²SCAN+rVV10": {"on_each_member's_sign": {"agree": 7, "disagree": 0, "too_close_to_tell": 2}, "on_each_pair's_order": {"agree": 30, "disagree": 3, "too_close_to_tell": 3}, "mean_difference": -0.171, "mean_absolute_difference_as_percent_of_the_mean_size": 33.6, "mean_absolute_difference_in_changes_between_members_as_percent_of_their_mean_size": 43.0}}}, {"quantity": "adsorption energy, in eV", "methods_and_checks": ["Plane-wave PAW in the DFT code. Sites and paths were searched on a learned potential that was corrected to each member's first method, and were converged in every semilocal one, while any hybrid's values are single points. An adsorption energy is from the clean slab and the free atom, and is negative where the atom binds. Against 26 measured adsorption energies of metal atoms, nearly all on metals, r²SCAN+rVV10's median error is 26% (0.53 eV; always guessing the measured median gives 15%), and it binds too strongly in 21. That misses our mark of 10%."], "members": [{"member": "none", "r²SCAN+rVV10": -2.67, "PBEsol": -3.159, "RPBE": -2.176}, {"member": "Mg", "note": "Its own record lists a doubt, and the adatom is only metastable on the surface. A rearranged structure has an adsorption energy of -3.04 eV in r²SCAN+rVV10.", "r²SCAN+rVV10": -2.544, "PBEsol": -2.98, "RPBE": -2.115}, {"member": "Al", "r²SCAN+rVV10": -2.707, "PBEsol": -3.22, "RPBE": -2.331}, {"member": "Si", "note": "Its own record lists a doubt, and the adatom is only metastable on the surface. A rearranged structure has an adsorption energy of -3.72 eV in r²SCAN+rVV10.", "r²SCAN+rVV10": -2.76, "PBEsol": -3.426, "RPBE": -2.503}, {"member": "Ti", "note": "Its own record lists a doubt, and the adatom is only metastable on the surface. A rearranged structure has an adsorption energy of -6.01 eV in PBEsol. In PBEsol and RPBE its slab has a lower, reconstructed top layer, from which any adsorption energy counts.", "PBEsol": -4.706, "r²SCAN+rVV10": -3.407, "RPBE": -3.474}, {"member": "Cr", "note": "Its own record lists a doubt.", "PBEsol": -4.783, "r²SCAN+rVV10": -3.196, "RPBE": -3.203}, {"member": "Mn", "note": "Its own record lists a doubt.", "PBEsol": -4.321, "r²SCAN+rVV10": -2.942, "RPBE": -2.806}, {"member": "Co", "note": "Its own record lists a doubt.", "PBEsol": -4.373, "r²SCAN+rVV10": -2.846, "RPBE": -2.871}, {"member": "Ni", "note": "Its own record lists a doubt.", "r²SCAN+rVV10": -3.014, "PBEsol": -3.674, "RPBE": -2.556}, {"member": "Zn", "r²SCAN+rVV10": -2.565, "PBEsol": -3.017, "RPBE": -2.092}, {"member": "Ga", "note": "Its own record lists a doubt, and the adatom is only metastable on the surface. A rearranged structure has an adsorption energy of -3.62 eV in r²SCAN+rVV10.", "r²SCAN+rVV10": -2.631, "PBEsol": -3.149, "RPBE": -2.222}, {"member": "Ge", "note": "Its own record lists a doubt, and the adatom is only metastable on the surface. A rearranged structure has an adsorption energy of -4.06 eV in r²SCAN+rVV10.", "r²SCAN+rVV10": -2.522, "PBEsol": -3.066, "RPBE": -2.133}, {"member": "Zr", "note": "Its own record lists a doubt, and the adatom is only metastable on the surface.", "r²SCAN+rVV10": -3.251, "PBEsol": -4.358, "RPBE": -3.165}, {"member": "Mo", "note": "Its own record lists a doubt.", "PBEsol": -5.66, "r²SCAN+rVV10": -4.228, "RPBE": -4.278}, {"member": "Ru", "note": "Its own record lists a doubt, and the adatom is only metastable on the surface. A rearranged structure has an adsorption energy of -6.11 eV in PBEsol.", "PBEsol": -5.11, "r²SCAN+rVV10": -4.029, "RPBE": -3.876}, {"member": "Pd", "r²SCAN+rVV10": -2.747, "PBEsol": -3.282, "RPBE": -2.263}, {"member": "Ag", "note": "Its own record lists a doubt, and the adatom is only metastable on the surface. A rearranged structure has an adsorption energy of -3.14 eV in r²SCAN+rVV10.", "r²SCAN+rVV10": -2.526, "PBEsol": -2.959, "RPBE": -2.004}, {"member": "Sb", "note": "Its own record lists a doubt, and the adatom is only metastable on the surface. A rearranged structure has an adsorption energy of -4.39 eV in r²SCAN+rVV10.", "r²SCAN+rVV10": -2.276, "PBEsol": -2.781, "RPBE": -1.869}, {"member": "Ta", "note": "Its own record lists a doubt, and the adatom is only metastable on the surface. In r²SCAN+rVV10, PBEsol and RPBE its slab has a lower, reconstructed top layer, from which any adsorption energy counts.", "r²SCAN+rVV10": -4.051, "PBEsol": -5.121, "RPBE": -3.946}, {"member": "W", "note": "Its own record lists a doubt, and the adatom is only metastable on the surface. A rearranged structure has an adsorption energy of -6.72 eV in PBEsol. In PBEsol, r²SCAN+rVV10 and RPBE its slab has a lower, reconstructed top layer, from which any adsorption energy counts.", "PBEsol": -5.857, "r²SCAN+rVV10": -4.68, "RPBE": -4.565}, {"member": "Ir", "note": "Its own record lists a doubt, and the adatom is only metastable on the surface. A rearranged structure has an adsorption energy of -5.10 eV in r²SCAN+rVV10.", "r²SCAN+rVV10": -3.719, "PBEsol": -4.592, "RPBE": -3.406}, {"member": "Pt", "note": "Its own record lists a doubt.", "r²SCAN+rVV10": -3.015, "PBEsol": -3.618, "RPBE": -2.547}, {"member": "Au", "note": "Its own record lists a doubt, and the adatom is only metastable on the surface. A rearranged structure has an adsorption energy of -3.22 eV in r²SCAN+rVV10.", "r²SCAN+rVV10": -2.634, "PBEsol": -3.103, "RPBE": -2.127}, {"member": "Pb", "note": "Its own record lists a doubt, and the adatom is only metastable on the surface. A rearranged structure has an adsorption energy of -3.82 eV in r²SCAN+rVV10.", "r²SCAN+rVV10": -2.367}], "agreement": {"margin": 0.02, "all methods": {"on_each_member's_sign": {"agree": 23, "disagree": 0}, "on_each_pair's_order": {"agree": 230, "disagree": 14, "too_close_to_tell": 9}}, "PBEsol against r²SCAN+rVV10": {"on_each_member's_sign": {"agree": 23, "disagree": 0}, "on_each_pair's_order": {"agree": 234, "disagree": 11, "too_close_to_tell": 8}, "mean_difference": -0.842, "mean_absolute_difference_as_percent_of_the_mean_size": 27.3, "mean_absolute_difference_in_changes_between_members_as_percent_of_their_mean_size": 64.2}, "RPBE against r²SCAN+rVV10": {"on_each_member's_sign": {"agree": 23, "disagree": 0}, "on_each_pair's_order": {"agree": 234, "disagree": 11, "too_close_to_tell": 8}, "mean_difference": 0.28, "mean_absolute_difference_as_percent_of_the_mean_size": 9.5, "mean_absolute_difference_in_changes_between_members_as_percent_of_their_mean_size": 33.3}}}]}